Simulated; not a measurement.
{"formula": "La2Ir2Ga3", "space_group": "C2/m", "property": "plasma frequency and Fermi velocity", "method": {"name": "r²SCAN", "program": "The DFT code and BoltzTraP2 26.3.1", "known_error": "In our tests on 28 metals, its plasma frequencies missed the measured ones by 13% in the median and were mostly too high, most of all in the magnets Fe and FeSn, at 1.7 and 2.6 times the measured."}, "notes": ["BoltzTraP2 interpolated the bands from 1024 irreducible k-points. The sums over the Fermi surface are at 300 K, without spin–orbit coupling. The plasma frequency is Drude's, unscreened. All electrons are taken to have one mean free path λ, which isn't calculated. Correlations that make electrons heavier are left out."], "values": {"plasma_frequency_eV": 4.05, "rms_fermi_velocity_1e5_m_per_s": 4.9, "resistivity_times_mean_free_path_1e-16_ohm_m2": 15.7, "lowest_plasma_frequency_eV": 3.17, "highest_plasma_frequency_eV": 4.61, "resistivity_times_mean_free_path_along_best_axis_1e-16_ohm_m2": 12.9, "resistivity_times_mean_free_path_along_worst_axis_1e-16_ohm_m2": 24.2}, "structure": {"cell": {"a": 10.711, "b": 4.149, "c": 7.318, "beta": 117.15}, "sites": [["La", "4i", 0.3581, 0, 0.2363], ["Ir", "4i", 0.3666, 0, 0.7973], ["Ga", "2a", 0, 0, 0], ["Ga", "4i", 0.1469, 0, 0.4372]], "relaxed_in": "r²SCAN", "starting_structure": "a calculated one from the Alexandria database"}, "ground_state": {"method": "r²SCAN", "program": "dft", "energy_above_hull_meV_per_atom": 50, "magnetic_order": "none"}, "notes_on_the_results": {"notes": ["The plasma frequency is 4.61 eV along b, 4.24 at 6° from c and 3.17 at 6° from the normal to the bc plane, with a root mean square of 4.05. On their own k-mesh, these sums have 0.54 states per eV and atom at the Fermi level.", "The resistivity times λ is 12.9 × 10⁻¹⁶ Ω m² along b, 14.0 at 8° from c and 24.2 at 8° from the normal to the bc plane, with a harmonic mean of 15.7."]}, "run_times": {"this_property": ["r²SCAN single point with band energies, 5 runs (7 atoms, 300 k-points): from 9 s (bands at 144 k-points) to 19 s (bands at 1,024 k-points) on 16 vCPUs (AMD EPYC), summing to 64 s.", "BoltzTraP2, band interpolation and Boltzmann transport, 3 runs (7 atoms, 5 bands): from 6 s (144 irreducible k-points) to 11 s (1,024 irreducible k-points) on 4 vCPUs (AMD EPYC), summing to 24 s.", "Together these used 19 vCPU-minutes."]}}